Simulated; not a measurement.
{"formula": "CaNiGa3", "space_group": "Cmcm", "property": "electric field gradients and quadrupole couplings", "method": {"name": "r²SCAN", "program": "our DFT code", "known_error": "In our tests on 74 crystals, 83 quadrupole couplings of various elements lay typically 10% from the measured ones, and within 25% four times in five, though small ones can be far off."}, "notes": ["The gradients are for atoms at rest. Vzz is the tensor's principal value of largest size. A coupling is the size of eQVzz/h, for the isotope's tabulated quadrupole moment Q (Stone, IAEA, INDC(NDS)-0833, 2021). A site's number counts its element's sites in the structure's order.", "The gradient at Ni is less sure than the known error says. In our repeats of gradients over 0.3 × 10²¹ V/m² that passed our other checks, our DFT code's and VASP's sizes differed by over a quarter at 17 of 48 sites of Ni and 12 of 44 of Ir, against 4% of all others."], "caution": "Some of these results are doubtful; see the notes after them.", "structure": {"cell": {"a": 6.171, "b": 9.943, "c": 5.758}, "sites": [["Ca", "4c", 0, 0.2356, 0.25], ["Ni", "4c", 0, 0.9064, 0.25], ["Ga", "4c", 0, 0.6723, 0.25], ["Ga", "8e", 0.2725, 0, 0]], "relaxed_in": "r²SCAN", "starting_structure": "a guess, made by putting other elements into a known structure and scaling its cell"}, "values": {"sites": {"Ca": {"Vzz_1e21_V_per_m2": -0.88, "asymmetry": 0.11, "isotope": "43Ca", "quadrupole_coupling_size_MHz": 0.864, "highest_NQR_line_MHz": 0.185}, "Ni": {"Vzz_1e21_V_per_m2": -1.67, "asymmetry": 0.62, "isotope": "61Ni", "quadrupole_coupling_size_MHz": 6.56, "highest_NQR_line_MHz": 3.48}, "Ga1": {"Vzz_1e21_V_per_m2": 3.38, "asymmetry": 1.0, "isotope": "69Ga", "quadrupole_coupling_size_MHz": 14.0, "highest_NQR_line_MHz": 8.08}, "Ga2": {"Vzz_1e21_V_per_m2": 2.0, "asymmetry": 0.01, "Vzz_axis": "at 62° to its shortest bond (to Ni)", "isotope": "69Ga", "quadrupole_coupling_size_MHz": 8.26, "highest_NQR_line_MHz": 4.13}}}, "ground_state": {"method": "r²SCAN", "program": "our DFT code", "energy_above_hull_meV_per_atom": 33, "magnetic_order": "none"}, "notes_on_the_results": {"notes": ["By Löwdin's projections, Ga1's p orbital along the axis of Vzz holds 0.74 electrons, and the two across it 0.78 each on average; Ga2's p orbital along the axis of Vzz holds 0.70 electrons, and the two across it 0.78 each on average. These counts move charge from anions to cations, so they compare only between sites with like neighbours, and to about 0.03 electron. In our tests an imbalance of under 0.2 electron followed the gradient poorly.", "At Ca and Ni, a coarser mesh of k-points may change the gradient by up to a quarter, or by 0.04 × 10²¹ V/m² where it is small.", "Where the asymmetry is near 1, Vzz's sign and axis say little."]}, "run_times": {"this_property": ["Our DFT code, r²SCAN single point with electric field gradients, 2 runs (10 atoms): 21 s (2,160 k-points) and 22 s (1,152 k-points) on 16 vCPUs.", "Our DFT code, r²SCAN single point (10 atoms, 480 k-points): 35 s on 4 vCPUs (AMD EPYC).", "Together these used 14 vCPU-minutes."]}}